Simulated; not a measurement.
{"formula": "CsFe(SO4)2", "space_group": "P-3", "property": "phonon spectrum", "method": {"name": "harmonic phonons by finite displacements in r²SCAN+U", "program": "The DFT code for the forces and phonopy 4.13 for the interpolation, with our own scripts for the force constants and sums", "known_error": "In our tests of r²SCAN on magnetic insulators, mostly with a U, the highest optical frequency at Γ, without any longitudinal shift, was typically 1% from the measured one and at worst 35% (17 crystals), and the entropy, which lacks the spins' part, up to 22% too low (4)."}, "notes": ["The force constants are from frozen waves at 8 distinct wavevectors, on a superlattice that is at least 9 Å across.", "Its magnetic state has less symmetry than its space group, as has any distortion that comes with it, which can split modes, and where it makes two kinds of one named point, the softer is listed.", "The LO–TO splitting is from Born charges and ε∞ found by perturbation theory with PBEsol+U, on the crystal as relaxed in PBEsol+U, with a U of 3.5 eV on Fe, so the longitudinal modes and the highest frequency are less sure than the rest.", "On a superlattice under 10 Å across the displacements may be off by 5% or more, since it has few of the long waves on which they rest.", "The sums over the modes are given whether or not the crystal survives to each temperature, and leave out anharmonicity, thermal expansion and the spins' part.", "An instability between the calculated wavevectors could be missed, as could a weak one to a uniform strain.", "The Debye temperature is that of a Debye spectrum with the same mean frequency, and can lie far from the usual one, which rests on the sound waves.", "The dispersion's lines are in the reciprocal axes of the conventional cell, and run from Γ up to the wave that doubles the primitive cell. A point with * is interpolated, which is least sure for the lowest branches, and can make a real mode imaginary. At ζ = 0 the longitudinal modes have their shift for that direction. On a superlattice under 10 Å across, a low mode with * can be off by half or more, as one was in our test of HfVGe. The moments make some equivalent directions unlike. Each line is only one of those, and its indices don't say which.", "The remaining notes are on the crystal's structure and ground state.", "In our tests on oxides, the gap in r²SCAN with a U missed measured ones by 0.5 eV on average, and was about as often too wide as too narrow.", "r²SCAN+U can choose the wrong magnetic order, or give one to a crystal that really has none."], "structure": {"cell": {"a": 4.914, "c": 8.817}, "sites": [["Cs", "1a", 0, 0, 0], ["Fe", "1b", 0, 0, 0.5], ["S", "2d", "1/3", "2/3", 0.3095], ["O", "2d", "1/3", "2/3", 0.1446], ["O", "6g", 0.0753, 0.3609, 0.3661]], "relaxed_in": "r²SCAN+U (U = 2.5 eV on Fe)", "starting_structure": "a calculated one from the Materials Project"}, "values": {"has_imaginary_modes": false, "highest_frequency_cm-1": 1266, "optical_frequencies_at_gamma_cm-1": [65, 65, 66, 108, 108, 148, 149, 182, 182, 182, 206, 243, 244, 298, 368, 433, 433, 448, 449, 564, 576, 626, 626, 639, 639, 1022, 1028, 1028, 1032, 1033, 1034, 1187, 1265], "frequencies_at_zone_boundary_cm-1": {"M": [33, 49, 66, 92, 102, 116, 138, 144, 145, 157, 184, 191, 192, 229, 245, 251, 262, 354, 434, 438, 446, 451, 563, 567, 627, 642, 642, 647, 1015, 1018, 1033, 1047, 1059, 1181, 1198, 1210], "A": [42, 42, 46, 46, 50, 69, 109, 109, 148, 149, 181, 181, 184, 211, 243, 244, 298, 393, 433, 434, 448, 448, 576, 576, 626, 626, 639, 639, 1028, 1028, 1029, 1032, 1033, 1034, 1264, 1265], "L": [44, 51, 73, 86, 101, 117, 135, 143, 146, 157, 184, 191, 192, 226, 245, 252, 263, 353, 433, 440, 444, 454, 563, 567, 627, 639, 643, 649, 1015, 1018, 1033, 1047, 1060, 1174, 1199, 1212]}, "dispersion_cm-1": {"(ζ, 0, 0)": {"ζ = 0": [0, 0, 0, 65, 66, 67, 108, 108, 149, 150, 182, 182, 182, 206, 243, 298, 327, 368, 433, 442, 448, 449, 564, 576, 626, 626, 639, 646, 1022, 1028, 1028, 1033, 1034, 1162, 1187, 1265], "ζ = 1/4*": [41, 45, 54, 68, 82, 110, 116, 129, 148, 156, 169, 188, 196, 205, 246, 270, 317, 347, 435, 440, 446, 450, 560, 572, 623, 634, 647, 648, 1016, 1024, 1029, 1043, 1049, 1173, 1189, 1241], "ζ = 1/2": [33, 49, 66, 92, 102, 116, 138, 144, 145, 157, 184, 191, 192, 229, 245, 251, 262, 354, 434, 438, 446, 451, 563, 567, 627, 642, 642, 647, 1015, 1018, 1033, 1047, 1059, 1181, 1198, 1210]}, "(ζ, ζ, 0)": {"ζ = 0": [0, 0, 0, 65, 66, 67, 108, 108, 149, 150, 182, 182, 182, 206, 243, 298, 327, 368, 433, 442, 448, 449, 564, 576, 626, 626, 639, 646, 1022, 1028, 1028, 1033, 1034, 1162, 1187, 1265], "ζ = 1/3*": [32, 65, 65, 95, 129, 129, 146, 146, 162, 165, 165, 171, 206, 206, 224, 249, 316, 317, 435, 440, 440, 452, 564, 564, 630, 641, 643, 643, 1016, 1016, 1046, 1056, 1056, 1183, 1195, 1195], "ζ = 1/2": [33, 49, 66, 92, 102, 116, 138, 144, 145, 157, 184, 191, 192, 229, 245, 251, 262, 354, 434, 438, 446, 451, 563, 567, 627, 642, 642, 647, 1015, 1018, 1033, 1047, 1059, 1181, 1198, 1210]}, "(0, 0, ζ)": {"ζ = 0": [0, 0, 0, 65, 65, 88, 108, 108, 148, 149, 182, 182, 182, 210, 243, 244, 298, 391, 433, 433, 448, 449, 574, 576, 626, 626, 639, 639, 1028, 1028, 1028, 1032, 1033, 1034, 1257, 1265], "ζ = 1/4*": [23, 23, 30, 59, 59, 81, 109, 109, 148, 149, 182, 182, 183, 210, 243, 244, 298, 392, 433, 434, 448, 448, 575, 577, 626, 626, 639, 639, 1028, 1028, 1029, 1032, 1033, 1034, 1260, 1266], "ζ = 1/2": [42, 42, 46, 46, 50, 69, 109, 109, 148, 149, 181, 181, 184, 211, 243, 244, 298, 393, 433, 434, 448, 448, 576, 576, 626, 626, 639, 639, 1028, 1028, 1029, 1032, 1033, 1034, 1264, 1265]}}, "density_of_states": {"bin_width_cm-1": 100, "percent_of_modes": [13, 23, 10, 4, 11, 6, 11, 0, 0, 0, 14, 4, 4]}, "mean_frequency_cm-1": 476, "mean_frequency_by_element_cm-1": {"Cs": 59, "Fe": 241, "S": 682, "O": 506}, "debye_temperature_of_the_mean_frequency_K": 913, "widest_gap_cm-1": 359, "branch_groups": [{"branches": 18, "range_cm-1": [0, 393], "kinetic_energy_percent": {"O": 57, "Cs": 17, "Fe": 16, "S": 11}}, {"branches": 4, "range_cm-1": [433, 454], "kinetic_energy_percent": {"O": 98}}, {"branches": 2, "range_cm-1": [559, 577], "kinetic_energy_percent": {"O": 77, "S": 23}}, {"branches": 4, "range_cm-1": [621, 655], "kinetic_energy_percent": {"O": 72, "S": 26}}, {"branches": 8, "range_cm-1": [1014, 1266], "kinetic_energy_percent": {"O": 68, "S": 32}}], "zero_point_energy_meV_per_atom": 88.5, "vibrational_free_energy_meV_per_atom": {"50 K": 88, "100 K": 86, "200 K": 75, "298 K": 57, "600 K": -29, "1000 K": -193}, "vibrational_entropy_J_per_K_mol_atoms": {"50 K": 2.5, "100 K": 6.7, "200 K": 14.2, "298 K": 20.2, "600 K": 33.6, "1000 K": 45.1}, "isochoric_heat_capacity_J_per_K_mol_atoms": {"50 K": 4.1, "100 K": 8.3, "200 K": 13.3, "298 K": 16.6, "600 K": 21.5, "1000 K": 23.5}, "isochoric_specific_heat_at_298_K_J_per_g_K": 0.521, "mean_on_site_force_constant_N_per_m": {"Cs": 33, "Fe": 247, "S": 1206, "O": 363}, "rms_displacement_along_one_axis_at_298_K_Å": {"Cs": 0.147, "Fe": 0.09, "S": 0.088, "O": 0.118}, "rms_displacement_along_one_axis_at_0_K_Å": {"Cs": 0.049, "Fe": 0.042, "S": 0.042, "O": 0.063}, "rms_displacement_by_axis_at_298_K_Å": {"Cs": {"c": 0.172, "perpendicular to c": 0.133}, "Fe": {"c": 0.104, "perpendicular to c": 0.082}, "S": {"c": 0.097, "perpendicular to c": 0.083}, "O": {"c": 0.131, "perpendicular to c": 0.111}}}, "ground_state": {"method": "r²SCAN+U", "program": "dft", "energy_above_hull_meV_per_atom": 0, "magnetic_order": "antiferromagnetic"}, "notes_on_the_results": {"notes": ["The optical frequencies at Γ are without the shift of the longitudinal modes, which takes none above the highest.", "The zone's boundary is listed only where a wave doubles the cell. The softest mode there has 81% of its kinetic energy on Cs and 14% on O, and moves the atoms mostly along c. Cs moves furthest.", "The forces are those of its calculated antiferromagnetic order at 0 K."]}, "run_times": {"this_property": ["r²SCAN+U single point, 178 runs (spin-polarised): from 10 s (24 atoms, 48 k-points) to 52 s (48 atoms, 24 k-points) on 16 vCPUs, summing to 79 min.", "PBEsol+U single point, 2 runs (24 atoms, spin-polarised): 10 s (36 k-points) and 23 s (128 k-points) on 16 vCPUs (AMD EPYC).", "PBEsol+U relaxation (24 atoms, 36 k-points, spin-polarised, 6 steps): 17 s on 16 vCPUs (AMD EPYC).", "PBEsol+U single point with band energies, 2 runs (24 atoms, 128 k-points, spin-polarised): 21 s (bands at 14 k-points) and 41 s (bands at 108 k-points) on 16 vCPUs (AMD EPYC).", "PBEsol+U DFPT permittivity and Born charges with their ground state (24 atoms, 48 k-points, further k-points of its own for the field's response, spin-polarised): 79 s on 16 vCPUs (AMD EPYC).", "phonopy, phonon spectrum and thermal properties from given force constants (12 atoms): 7 s on 4 vCPUs (AMD EPYC).", "phonopy, phonon density of states from given force constants (12 atoms): 4 s on 4 vCPUs (AMD EPYC).", "phonopy, phonon dispersion from given force constants (12 atoms): 2 s on 4 vCPUs (AMD EPYC).", "Together these used 22 vCPU-hours."]}}